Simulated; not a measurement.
{"property": "adsorption energy", "adsorbate": "CO", "adsorbate_name": "carbon monoxide", "adsorbate_formula": "CO", "surface": "bare tetragonal W₂N(001), of the β-Mo₂N type", "series": ["Adsorption of CO on the bare (100) faces of cubic nitrides and carbides, changing the compound"], "definition": "The energy of the slab with one adsorbate, less those of the relaxed clean slab and the free adsorbate, so that a negative one means binding. It has no zero-point, thermal or spin–orbit term.", "method": "Plane-wave PAW DFT, with a dipole correction and Gaussian smearing of 0.2 eV, extrapolated to none. r²SCAN+rVV10 relaxed the slabs at a cutoff of 570 eV with a shifted 2×2 mesh, and their energies are single points with a Γ-centred 3×3 mesh. rev-vdW-DF2, vdW-DF2 and RPBE each relaxed the lowest structure and its references again, with no search of its own (so a looser form may be lower in it) and with the slab scaled to its own lattice, at 510 eV (570 for vdW-DF2). The free adsorbate is in a box, at Γ with 0.01 eV of smearing. The DFT code's cutoffs are the middle of a smooth edge, and its single points have its search for lower electronic states. The slab's runs have no spin.", "slab": "The slab was cut from the bulk crystal, with 4 atomic layers. The lowest 2 are held at the bulk's places. The best arrangements from annealing with the learned potential PET-MAD-S were at most 0.01 eV lower in DFT. Its cell has 64 W and 32 N, and one adsorbate on one side, which is 0.68 per nm².", "search": "The learned potential PET-MAD with D3 and another learned potential proposed poses from 208 starts and 24 further moves. DFT took a few steps in 10 trials, and went on to relax 4. The search was for the whole molecule, and didn't look for its reactions, whose products may lie much lower. Starts were put in contact, so a barrier may lie between the gas and a structure here.", "known_errors": "Against 5 measured energies of small molecules on RuO₂, IrO₂ and TiN, r²SCAN+rVV10 failed our check. It missed them by 0.47 eV on average (41% of their mean), mostly binding too strongly. The other methods' errors in the energies were 31% in rev-vdW-DF2, 17% in vdW-DF2 and 36% in RPBE. Against the RPA on its own structures, on Cu, Ru, Mo and TiN, r²SCAN+rVV10 bound molecules more strongly by 0.42 eV on average (44%, in 38 cases), and atoms and radicals by 0.45 eV (12%, in 17). rev-vdW-DF2 did so by 21% and 13%. In 70 random cases, two searches that were at least as thorough as this one differed by over 0.05 eV in five (by up to 1.2 eV, or about 50%), and in a sixth only one of them found a minimum with the molecule whole. So a lower structure is missed in a few per cent or more. In 25 cases, 1.3 to 2 times the area moved the energy by 0.02 eV on average (1%), and 0.19 at most. On ten metallic faces two more held layers moved CO's and O's energies by 0.06 eV on average (2%), and by 0.13 at most.", "notes": ["This ordered crystal is a model of the cubic phase, whose N atoms are disordered.", "The energies here count from a higher, metastable form."], "adsorption_energy_eV": {"r²SCAN+rVV10": -2.16, "rev-vdW-DF2": -2.0, "vdW-DF2": -1.72, "RPBE": -1.67}, "agreement": "The 4 functionals agree on the sign. They span 0.49 eV, or 23% of r²SCAN+rVV10's value.", "log10_of_the_desorption_rate_per_s": {"about": "Only an estimate, which takes the binding energy for the barrier. Its prefactor of 1e15 per second is assumed, and could be off by two or three powers of ten. Each 0.1 eV of error in the energy is about another, and r²SCAN+rVV10 mostly binds too strongly, so the true rate is probably higher, and may lie outside the range. A reaction may come first.", "150 °C": {"r²SCAN+rVV10": -11, "range_over_the_functionals": [-11, -5]}, "300 °C": {"r²SCAN+rVV10": -4, "range_over_the_functionals": [-4, 0]}}, "in_r²SCAN+rVV10": {"geometry": {"about": "A bond here is a distance within 0.4 Å of the sum of two covalent radii, or 0.3 Å with H.", "binding": "Its C is bonded to 1 W of the surface.", "bonds_to_the_surface": {"adsorbate C to surface W (which had 3 N among its neighbours)": {"ang": [2.01], "bond_index_ICOBI": [0.98]}}, "height_of_its_lowest_C_over_the_outermost_N_and_W_ang": 1.99, "its_most_changed_bonds_free_and_adsorbed_ang": {"C–O": [[1.126, 1.155]]}, "largest_move_in_the_slab_but_for_H_ang": {"N": 0.12}, "shortest_distance_to_its_periodic_images_ang": 12.1}, "parts_of_the_energy_eV": {"straining_the_slab": 0.28, "straining_the_adsorbate": 0.05, "joining_the_two_in_those_shapes": -2.49}, "rVV10's_term_within_the_whole_eV": -0.13, "bader_charges_e": {"net_on_the_adsorbate's_atoms": -0.43, "at_its_closest_bonds_before_and_after": {"adsorbate C": [1.21, 0.75], "surface W (which had 3 N among its neighbours)": [1.0, 1.1]}}, "dipole_of_the_free_adsorbate_debye": 0.18, "work_function_clean_and_covered_eV": [3.88, 4.08], "d_band_centre_of_the_clean_site_from_the_fermi_level_eV": {"W": -0.34}, "vibrations": {"about": "Harmonic and unscaled. The slab is fixed. Modes against the surface are rough, and those under 100 cm⁻¹ aren't listed.", "free_per_cm": [2196], "adsorbed_per_cm": [1967, 461, 459, 412], "change_of_zero_point_energy_on_adsorption_eV": 0.08}, "other_relaxed_structures": [{"binding": "Its C is bonded to 2 W of the surface; its O is bonded to 1 W of the surface. Within the slab 3 W–N bonds opened.", "closest_bonds": ["adsorbate C to surface W (which had 2 N among its neighbours), 1.93 Å", "adsorbate C to surface W (which had 3 N among its neighbours), 2.23 Å"], "energy_from_the_same_zero_eV": -2.12}, {"binding": "Its C is bonded to 2 W of the surface; its O is bonded to 2 W of the surface.", "closest_bonds": ["adsorbate C to surface W (which had 2 N among its neighbours), 2.07 Å", "adsorbate C to surface W (which had 3 N among its neighbours), 2.12 Å"], "energy_from_the_same_zero_eV": -2.11}, {"binding": "Its C is bonded to 2 W of the surface; its O is bonded to 1 W of the surface.", "closest_bonds": ["adsorbate C to surface W (which had 2 N among its neighbours), 1.95 Å", "adsorbate C to surface W (which had 3 N among its neighbours), 2.32 Å"], "energy_from_the_same_zero_eV": -2.08}], "structure": {"about": "In Å, from the slab's nearest atom, with z along the outward normal.", "cell_ang": [[12.103, 0.0, 0.0], [0.0, 12.103, 0.0], [0.0, 0.0, 23.0]], "adsorbate": ["C -0.01 -0.01 2.01", "O -0.01 -0.01 3.17"], "nearest_atoms_of_the_slab": ["W 0.00 0.00 0.00", "N -1.57 -1.56 0.06", "N 1.56 1.56 0.07", "W -0.02 -3.03 -0.21", "W 3.02 0.01 -0.21", "W -3.03 -0.02 -0.21", "W 0.01 3.03 -0.21", "N -0.01 0.00 -2.16", "W 1.51 -1.51 -1.83", "W -1.52 1.51 -1.83"]}}, "as_the_other_functionals_relaxed_it": {"rev-vdW-DF2": {"lattice_longer_by_percent": 0.4, "bond_from_its_C_to_W_ang": 2.02}, "vdW-DF2": {"lattice_longer_by_percent": 2.9, "bond_from_its_C_to_W_ang": 2.06, "note": "Relaxed again without the adsorbate, its slab ended 0.08 eV below its first form in this functional, and its energies count from that lower one."}, "RPBE": {"lattice_longer_by_percent": 1.2, "bond_from_its_C_to_W_ang": 2.03}}, "orbital_levels_from_the_vacuum_eV": {"about": "An empty level within 1.2 eV of the vacuum is left out.", "r²SCAN+rVV10": {"free_adsorbate": {"highest_filled": -9.43, "lowest_empty": -1.61}}}, "runs_below": "They are those on the slab with its adsorbate, and any that ran out of memory. The references' had like inputs, and are left out with their warnings. The first steps were stopped after six on purpose, which the DFT code can call a failure.", "run_times": ["relaxations with a learned potential, and not DFT (98 atoms): 14 s on one shared H100.", "search for poses with the learned potential PET-MAD-S 1.6.0 and D3 (98 atoms): 438 s on 16 vCPUs (Intel Xeon).", "r²SCAN+rVV10 first steps from several poses in the DFT code, 3 runs (98 atoms): 752 to 1,797 s each on 8 vCPUs (Intel Xeon).", "r²SCAN+rVV10 relaxation, 3 runs (98 atoms): 193 to 315 s each on 8 vCPUs (AMD EPYC, Intel Xeon).", "r²SCAN+rVV10 forces at displaced structures, for vibrations, in the DFT code (98 atoms): 1,205 s on 8 vCPUs (Intel Xeon).", "r²SCAN+rVV10 single point, 4 runs (98 atoms): 252 to 659 s each on 16 vCPUs (AMD EPYC, Intel Xeon).", "rev-vdW-DF2 relaxation (98 atoms): 337 s on 8 vCPUs (Intel Xeon).", "rev-vdW-DF2 single point (98 atoms): 84 s on 16 vCPUs (AMD EPYC).", "vdW-DF2 relaxation (98 atoms): 358 s on 8 vCPUs (AMD EPYC).", "vdW-DF2 single point (98 atoms): 158 s on 16 vCPUs (Intel Xeon).", "RPBE relaxation (98 atoms): 113 s on 8 vCPUs (AMD EPYC).", "RPBE single point (98 atoms): 61 s on 16 vCPUs (AMD EPYC)."]}